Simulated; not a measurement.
{"formula": "KMgF3", "space_group": "Pm-3m", "property": "the electronic and static permittivities, Born charges and optical vibrations at Γ", "method": {"name": "the dielectric response, starting from the crystal as relaxed in PBE+D3", "program": "our DFT code", "run_in": "PBE+D3", "as_run": ["Our DFT code calculated the response to a field and the vibrations at Γ by perturbation theory in PBE+D3, for the relaxed crystal."], "by_quantity": ["birefringence: PBE+D3, of the electrons alone, at long wavelengths; in size", "refractive index: PBE+D3, of the electrons alone, at long wavelengths"], "in_general": "Perturbation theory gives the electronic permittivity and, except in most magnets, the Born charges. Where it can't take the ground state's functional, another stands in. Harmonic vibrations give the ions' part. Against measurements, r²SCAN's electronic permittivity was typically 5% off (HSE06's 2%), at worst 31% high or 66% low, and the top frequency 3%. Across 120 crystals, r²SCAN's static permittivity was typically 4% off below 20, and 21% above. Our DFT code gives the electrons' response and force constants. A repeat uses VASP. Our own scripts take slopes where runs give only forces or Berry phases, impose symmetry and sum rules, find the modes, and apply Gonze and Lee's formulas."}, "notes": ["Our DFT code calculated the response to a field and the vibrations at Γ by perturbation theory in PBE+D3, for the relaxed crystal."], "values": {"electronic_permittivity": 2.08, "static_permittivity": 6.7, "refractive_index": 1.443, "birefringence": 0, "lowest_optical_vibration_at_Γ_in_cm⁻¹": 149, "highest_vibration_at_Γ_without_the_longitudinal_shift_in_cm⁻¹": 451, "highest_vibration_at_Γ_with_the_longitudinal_shift_in_cm⁻¹": 543}, "structure": {"cell": {"a": 4.017}, "sites": [["K", "1a", 0, 0, 0], ["Mg", "1b", 0.5, 0.5, 0.5], ["F", "3c", 0, 0.5, 0.5]], "relaxed_in": "PBE+D3", "starting_structure": "a measured one from the Crystallography Open Database"}, "notes_on_the_results": {"notes": ["Electronic permittivity ε∞, with the ions held: 2.08. Well below the gap and above the vibrations, the mean gives a refractive index of 1.443.", "Born charges in e, as means over directions: K +1.19, Mg +2.02, F −1.07 (principal values −1.29, −0.96 and −0.96).", "Static permittivity, with the ions free and the cell held: 6.73. Of the 4.65 that the ions add to the mean, 2.65 comes from the vibration at 149 cm⁻¹ (kinetic energy 67% K and 28% F), 1.38 from that at 282 cm⁻¹ (54% F and 46% Mg) and 0.61 from that at 451 cm⁻¹ (71% F and 29% Mg). The polar vibrations' mean frequency, weighted by what each adds and taken over inverse squares, is 182 cm⁻¹.", "Optical vibrations at Γ, without the longitudinal shift, in cm⁻¹: 149* (×3), 185 (×3), 282* (×3), 451* (×3). Those marked * are infrared-active. The lowest one's kinetic energy is 67% K and 28% F, and the highest one's 71% F and 29% Mg. With the field that a long polar wave brings, the highest frequency in any direction is 543 cm⁻¹, and that vibration's kinetic energy is 52% F and 47% Mg."]}, "run_times": {"this_calculation": ["Our DFT code, PBE+D3 DFPT Γ-point phonons, permittivity and Born charges with their ground state (5 atoms, 128 k-points): 11 s on 4 vCPUs (Intel Xeon)."]}}